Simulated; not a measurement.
{"subject": "A step of wet etching: the Si–Si bond of SiH₃–SiH₃, attacked in water by OH⁻, with 1 further water molecule", "context": "The cluster is a free molecule that stands for one site of silicon, with no lattice to hold it. The etchant is met in TMAH, KOH and ammonia baths. Clusters and etchants are crossed systematically, so this needn't be a workable etch, and one step's rate isn't a film's etch rate.", "cluster_smiles": "[SiH3:1][SiH3:2]", "etchant_smiles": "[OH-:3]", "numbered_atoms": "1 is the centre, 2 leaves it, and 3 or an atom like it attacks. Protons on N, O, S and halogens are free to move, so the names are of the starting forms.", "total_charge": -1, "method": {"search": "A learned potential (OrbMol-v2), with a correction for the solvent that we fitted to DFT, searched at random for the complexes, intermediates and saddles, with protons passing directly or by way of the other molecules. It kept only paths on which the named etchant breaks the named bond, though a water may bind the centre too, and which leave the cluster's other bonds whole. So an attack by another of the molecules, on another bond or on a capping group may be faster. Most of that search ran on a quicker network that we taught to copy the potential, which then refined the lowest. All structures are closed shells, so no path by way of radicals, or of the solid's own electrons and holes, was searched.", "structures_and_vibrations": "B3LYP-D4 in PySCF, in a C-PCM continuum of water with SMD's radii (but at least 2 Å for metals), then converged the lowest candidates, followed each saddle downhill to both its ends by relaxations in short steps, and gave the vibrations, by differences of its forces. Its basis is def2-SVP on H to F, and def2-TZVP on heavier atoms without the main groups' f functions, with diffuse functions on N, chalcogens and halogens. Every structure, vibration and energy here is from DFT or beyond. ", "energies": "Final energies are single points by PySCF, in the def2-TZVPD basis with density fitting, in SMD's continuum of water at 25 °C, with SMD18's radii for Br and I and at least 2 Å for each metal. Elements past Kr have def2's scalar-relativistic core potentials, and there is no other relativity, no spin–orbit coupling and no counterpoise correction. The second continuum is C-PCM, with 1.2 times the van der Waals radii (1.32 Å for H, and at least 2.4 Å for metals) and no surface tensions. The values in a vacuum are on the same structures. There most ions with two or more negative charges don't bind their last electrons, which only the basis holds in. CCSD(T) is a composite estimate of its basis limit in a vacuum, with ωB97M-V's solvation energy added: Hartree–Fock in quadruple zeta, MP2's correlation extrapolated from triple and quadruple zeta (both by PySCF), and Psi4's DLPNO-CCSD(T) less its local MP2 in triple zeta, with its normal cut-offs, but for a tight one on pairs and looser ones on triples. The bases are jun-cc-pV(n+d)Z for H, B to F and Al to Cl, cc-pwCVnZ for the d block, and aug-cc-pwCVnZ less its highest diffuse shell for the heavier p block, with core potentials from Cu on. The d block's outer cores and the heavier p block's d shells are correlated, and other cores are frozen. On 14 small reactions of ours, the local approximation was 0.014 eV (0.6% of their mean size) from canonical CCSD(T) on average, and at most 0.04 eV (3%), and bound every complex a little too weakly.", "charges_and_bond_orders": "Charges, Wiberg's bond orders (both in intrinsic atomic orbitals) and frontier levels are ωB97M-V's in SMD. Atoms are numbered by their lines in that point's own structure, and angles are in degrees.", "free_energies": "A free energy adds to each method's energy the zero-point and thermal terms of a rigid rotor and harmonic oscillator, with Grimme's free-rotor entropy for soft modes, at 1 mol/L. Each state is the lowest arrangement that was found for it, with no symmetry number or entropy of conformers, so values are for one bond. Changes of conformer and of hydrogen bonds, the moves of protons away from an intermediate's centre or within the reactants' and products' complexes, and a metal's uptake of water are all taken to be fast.", "barriers_and_rates": "The barrier is the largest rise in free energy along the path, from the separate reactants, their complex, or any intermediate that is reached before that rise's top. B3LYP-D4, with estimated thermal terms, judges which minima off the path are so reached. But where such a minimum seemed deep enough to raise the barrier, and its way in lay within about 30 kJ/mol of that top, ωB97M-V at 25 °C settles it for all methods. Every method's barrier is along the path that is lowest by ωB97M-V, which needn't be its own lowest. Rates are Eyring's, with no tunnelling or recrossing. The continuum is that of pure water at 25 °C at every temperature, which is a rough stand-in for a hot or concentrated bath, and its own entropy is counted in the energy. Bringing molecules together costs a gas's entropy here, so a barrier from the separate reactants probably grows too fast with temperature, by roughly 15 kJ/mol in 100 K, and these rates give no reliable activation energy."}, "known_errors": "These calculations missed their check against measurements, in every method. On 31 measured rates of molecules in water, ωB97M-V's barriers are 13 kJ/mol (17%) off on average, which is over a hundredfold in rate. It orders 49 of 53 clearly different pairs of molecules' rates rightly, but its differences are about as far off as the measured ones are large. Against 19 etch rates of Si, Ge and their compounds, each taken as one site's barrier, it's 27 kJ/mol (30%) off, and orders only 16 of 21 clear pairs rightly, so it doesn't predict selectivities. Its 22 activation energies are 30 kJ/mol (51%) too low on average. No molecule tested an oxidation, fluoride's attack on Si, or any bond of Si or Ge but Si–O, and nothing tested HfO₂, ZrO₂, a low-k film or any III–V compound but AlN. For Si–Si and Si–H bonds, ωB97M-V's barriers are 4 kJ/mol (5%) off on average against five etch rates of silicon, in baths with no oxidant. The continuum alone hydrates a small ion too weakly, so with few waters the separate reactants lie too high, by tens of kJ/mol where there are none, and the levels above them are too low. The barrier can still be much higher, with so little water to carry a proton or hydrate the group that leaves. Water's own path also runs in such a bath, so a barrier above water's doesn't mean that this etchant slows the step. In our own tests, three new searches in place of the one, with an earlier and less thorough way of following them up, moved 102 barriers by 4 kJ/mol (6%) on average, 13 of them by over 10, and by at most 26. Converging and vibrating the structures again in a triple-zeta basis on every atom moved 21 smaller cases' barriers by 1.2 kJ/mol (1.4%) on average, and by at most 4. The forces leave out the grid's response. Adding it, on a finer grid, moved 34 structures' free energies by 0.3 kJ/mol on average (0.4% of a typical barrier), and by at most 3.", "separate_reactants": {"about": "The zero of every level is the cluster alone at 1 mol/L, and the etchant together with its waters at 1 mol/L, each in the continuum.", "cluster": {"centre": "Si1", "centre's_charge": 0.39, "centre's_neighbours": [{"atoms": "Si1–Si2", "group": "SiH₃, which leaves", "length_ang": 2.348, "bond_order": 1.01, "charge": 0.39}, {"atoms": "Si1–H3", "group": "H", "length_ang": 1.487, "bond_order": 0.96, "charge": -0.13, "angle_from_the_leaving_atom": 110}, {"atoms": "Si1–H4", "group": "H", "length_ang": 1.487, "bond_order": 0.96, "charge": -0.13, "angle_from_the_leaving_atom": 110}, {"atoms": "Si1–H5", "group": "H", "length_ang": 1.487, "bond_order": 0.96, "charge": -0.13, "angle_from_the_leaving_atom": 110}], "highest_filled_eV": -10.248, "lowest_empty_eV": 1.155}, "etchant_with_its_waters": {"molecules": "OH⁻ + H₂O", "highest_filled_eV": -9.357}}, "mechanism": "associative: the centre takes a new group, and the bond breaks afterwards", "lowest_path_found": [{"point": "the reactants' complex", "molecules": "Si₂H₆ + OH⁻ + H₂O", "free_energy_at_25_C_kJ_per_mol": {"ωB97M-V": 26.5, "PBE0-D3(BJ)": 27.2, "r²SCAN-D4": 25.0, "LC-ωPBE-D3(BJ)": 27.5, "CCSD(T)": 27.2, "ωB97M-V in C-PCM": 30.5}, "energy_without_thermal_terms_by_ωB97M-V_kJ_per_mol": -10.2, "centre": "Si1", "centre's_charge": 0.39, "centre's_neighbours": [{"atoms": "Si1–Si2", "group": "SiH₃, which leaves", "length_ang": 2.347, "bond_order": 1.01, "charge": 0.39}, {"atoms": "Si1–H5", "group": "H", "length_ang": 1.484, "bond_order": 0.96, "charge": -0.13, "angle_from_the_leaving_atom": 111}, {"atoms": "Si1–H6", "group": "H", "length_ang": 1.486, "bond_order": 0.96, "charge": -0.13, "angle_from_the_leaving_atom": 110}, {"atoms": "Si1–H7", "group": "H", "length_ang": 1.488, "bond_order": 0.96, "charge": -0.13, "angle_from_the_leaving_atom": 110}]}, {"point": "saddle 1", "what": "Between the two ends of its descents, Si1–O3 forms.", "unstable_mode_per_cm": "96i", "that_mode_mostly_changes": ["Si1–O3"], "free_energy_at_25_C_kJ_per_mol": {"ωB97M-V": 35.1, "PBE0-D3(BJ)": 37.8, "r²SCAN-D4": 34.1, "LC-ωPBE-D3(BJ)": 40.0, "CCSD(T)": 39.9, "ωB97M-V in C-PCM": 25.6}, "energy_without_thermal_terms_by_ωB97M-V_kJ_per_mol": -11.5, "centre": "Si1", "centre's_charge": 0.43, "centre's_neighbours": [{"atoms": "Si1–Si2", "group": "SiH₃, which leaves", "length_ang": 2.332, "bond_order": 1.01, "charge": 0.39}, {"atoms": "Si1–O3", "group": "OH", "length_ang": 2.596, "bond_order": 0.11, "charge": -1.04, "hydrogen_bonds_accepted": 1, "angle_from_the_leaving_atom": 74}, {"atoms": "Si1–H5", "group": "H", "length_ang": 1.484, "bond_order": 0.95, "charge": -0.14, "angle_from_the_leaving_atom": 115}, {"atoms": "Si1–H6", "group": "H", "length_ang": 1.512, "bond_order": 0.88, "charge": -0.21, "angle_from_the_leaving_atom": 106}, {"atoms": "Si1–H7", "group": "H", "length_ang": 1.482, "bond_order": 0.95, "charge": -0.14, "angle_from_the_leaving_atom": 116}]}, {"point": "intermediate 1", "what": "an adduct", "molecules": "Si₂H₇O⁻ + H₂O", "free_energy_at_25_C_kJ_per_mol": {"ωB97M-V": 10.2, "PBE0-D3(BJ)": 11.3, "r²SCAN-D4": 9.0, "LC-ωPBE-D3(BJ)": 16.5, "CCSD(T)": 14.6, "ωB97M-V in C-PCM": -8.7}, "energy_without_thermal_terms_by_ωB97M-V_kJ_per_mol": -39.6, "centre": "Si1", "centre's_charge": 0.57, "centre's_neighbours": [{"atoms": "Si1–Si2", "group": "SiH₃, which leaves", "length_ang": 2.357, "bond_order": 0.95, "charge": 0.29}, {"atoms": "Si1–O3", "group": "OH", "length_ang": 1.863, "bond_order": 0.39, "charge": -0.95, "hydrogen_bonds_accepted": 1, "angle_from_the_leaving_atom": 96}, {"atoms": "Si1–H5", "group": "H", "length_ang": 1.504, "bond_order": 0.89, "charge": -0.2, "angle_from_the_leaving_atom": 118}, {"atoms": "Si1–H6", "group": "H", "length_ang": 1.597, "bond_order": 0.74, "charge": -0.31, "angle_from_the_leaving_atom": 85}, {"atoms": "Si1–H7", "group": "H", "length_ang": 1.501, "bond_order": 0.89, "charge": -0.2, "angle_from_the_leaving_atom": 120}], "imaginary_modes_counted_as_real_per_cm": ["25i"]}, {"point": "saddle 2", "what": "Between the two ends of its descents, Si1–Si2 breaks.", "unstable_mode_per_cm": "109i", "that_mode_mostly_changes": ["Si1–Si2"], "free_energy_at_25_C_kJ_per_mol": {"ωB97M-V": 19.8, "PBE0-D3(BJ)": 21.9, "r²SCAN-D4": 20.5, "LC-ωPBE-D3(BJ)": 35.2, "CCSD(T)": 25.0, "ωB97M-V in C-PCM": -2.0}, "energy_without_thermal_terms_by_ωB97M-V_kJ_per_mol": -23.1, "centre": "Si1", "centre's_charge": 0.8, "centre's_neighbours": [{"atoms": "Si1–Si2", "group": "SiH₃, which leaves", "length_ang": 2.72, "bond_order": 0.54, "charge": -0.03}, {"atoms": "Si1–O3", "group": "OH", "length_ang": 1.713, "bond_order": 0.64, "charge": -0.89, "hydrogen_bonds_accepted": 1, "angle_from_the_leaving_atom": 89}, {"atoms": "Si1–H5", "group": "H", "length_ang": 1.498, "bond_order": 0.87, "charge": -0.21, "angle_from_the_leaving_atom": 84}, {"atoms": "Si1–H6", "group": "H", "length_ang": 1.533, "bond_order": 0.77, "charge": -0.27, "angle_from_the_leaving_atom": 178}, {"atoms": "Si1–H7", "group": "H", "length_ang": 1.497, "bond_order": 0.87, "charge": -0.2, "angle_from_the_leaving_atom": 83}]}, {"point": "intermediate 2", "what": "an intermediate with the bond broken and a new group on the centre", "molecules": "SiH₄O + SiH₃⁻ + H₂O", "free_energy_at_25_C_kJ_per_mol": {"ωB97M-V": -9.0, "PBE0-D3(BJ)": -1.4, "r²SCAN-D4": -5.6, "LC-ωPBE-D3(BJ)": 11.9, "CCSD(T)": -4.5, "ωB97M-V in C-PCM": -30.8}, "energy_without_thermal_terms_by_ωB97M-V_kJ_per_mol": -42.6, "centre": "Si1", "centre's_charge": 1.01, "centre's_neighbours": [{"atoms": "Si1–Si2", "group": "SiH₃, which leaves", "length_ang": 4.163, "bond_order": 0, "charge": -0.26}, {"atoms": "Si1–O4", "group": "OH", "length_ang": 1.654, "bond_order": 0.76, "charge": -0.92, "hydrogen_bonds_accepted": 1, "angle_from_the_leaving_atom": 46}, {"atoms": "Si1–H5", "group": "H", "length_ang": 1.487, "bond_order": 0.9, "charge": -0.2, "angle_from_the_leaving_atom": 85}, {"atoms": "Si1–H6", "group": "H", "length_ang": 1.482, "bond_order": 0.93, "charge": -0.17, "angle_from_the_leaving_atom": 153}, {"atoms": "Si1–H7", "group": "H", "length_ang": 1.486, "bond_order": 0.9, "charge": -0.19, "angle_from_the_leaving_atom": 87}], "imaginary_modes_counted_as_real_per_cm": ["16i"]}, {"point": "saddle 3", "what": "Between the two ends of its descents, H11 moves from O3 to Si2.", "unstable_mode_per_cm": "1018i", "that_mode_mostly_changes": ["O3–H11", "Si2–H11"], "free_energy_at_25_C_kJ_per_mol": {"ωB97M-V": -4.6, "PBE0-D3(BJ)": -1.6, "r²SCAN-D4": -11.5, "LC-ωPBE-D3(BJ)": 12.2, "CCSD(T)": 1.2, "ωB97M-V in C-PCM": -25.0}, "energy_without_thermal_terms_by_ωB97M-V_kJ_per_mol": -30.8, "centre": "Si1", "centre's_charge": 1.01, "centre's_neighbours": [{"atoms": "Si1–Si2", "group": "SiH₃, which leaves", "length_ang": 4.093, "bond_order": 0, "charge": -0.05}, {"atoms": "Si1–O3", "group": "OH", "length_ang": 1.635, "bond_order": 0.82, "charge": -0.98, "hydrogen_bonds_accepted": 1, "angle_from_the_leaving_atom": 42}, {"atoms": "Si1–H5", "group": "H", "length_ang": 1.491, "bond_order": 0.89, "charge": -0.2, "angle_from_the_leaving_atom": 122}, {"atoms": "Si1–H6", "group": "H", "length_ang": 1.49, "bond_order": 0.9, "charge": -0.2, "angle_from_the_leaving_atom": 129}, {"atoms": "Si1–H7", "group": "H", "length_ang": 1.491, "bond_order": 0.9, "charge": -0.2, "angle_from_the_leaving_atom": 69}], "other_changing_bonds": [{"atoms": "Si2–H11", "length_ang": 1.882, "bond_order": 0.49}, {"atoms": "O3–H11", "length_ang": 1.192, "bond_order": 0.43}], "other_imaginary_modes_counted_as_real_per_cm": ["38i", "29i"]}, {"point": "the products' complex", "molecules": "SiH₃O⁻ + SiH₄ + H₂O", "free_energy_at_25_C_kJ_per_mol": {"ωB97M-V": -90.1, "PBE0-D3(BJ)": -69.4, "r²SCAN-D4": -84.0, "LC-ωPBE-D3(BJ)": -75.1, "CCSD(T)": -86.7, "ωB97M-V in C-PCM": -99.5}, "energy_without_thermal_terms_by_ωB97M-V_kJ_per_mol": -127.4, "centre": "Si1", "centre's_charge": 1.0, "centre's_neighbours": [{"atoms": "Si1–Si2", "group": "SiH₄, which leaves", "length_ang": 4.054, "bond_order": 0, "charge": 0.57}, {"atoms": "Si1–O4", "group": "O", "length_ang": 1.599, "bond_order": 0.98, "charge": -1.16, "hydrogen_bonds_accepted": 1}, {"atoms": "Si1–H5", "group": "H", "length_ang": 1.504, "bond_order": 0.86, "charge": -0.23}, {"atoms": "Si1–H6", "group": "H", "length_ang": 1.503, "bond_order": 0.86, "charge": -0.24}, {"atoms": "Si1–H7", "group": "H", "length_ang": 1.502, "bond_order": 0.87, "charge": -0.23}]}], "barrier": {"at_25_C_kJ_per_mol": {"ωB97M-V": 35.1, "PBE0-D3(BJ)": 37.8, "r²SCAN-D4": 34.1, "LC-ωPBE-D3(BJ)": 40.0, "CCSD(T)": 39.9, "ωB97M-V in C-PCM": 30.5}, "range_over_the_methods_kJ_per_mol": 9.5, "that_range_as_percent_of_ωB97M-V's_barrier": 27, "by_ωB97M-V_it_runs": "from the separate reactants to saddle 1", "its_parts_by_ωB97M-V_kJ_per_mol": {"energy_in_a_vacuum": -95.4, "the_continuum": 83.9, "zero_point_energy": 7.9, "thermal_enthalpy": -0.5, "minus_T_times_entropy": 39.3}, "the_same_rise_by_the_structures'_B3LYP-D4_kJ_per_mol": 41.6}, "rates": [{"celsius": 25, "barrier_by_ωB97M-V_kJ_per_mol": 35.1, "log10_of_the_rate_per_second_with_1_mol_per_L_of_etchant": {"ωB97M-V": 6.6, "PBE0-D3(BJ)": 6.2, "r²SCAN-D4": 6.8, "LC-ωPBE-D3(BJ)": 5.8, "CCSD(T)": 5.8, "ωB97M-V in C-PCM": 7.5}, "log10_of_the_dilute_rate_constant_from_the_separate_reactants_by_ωB97M-V_L_per_mol_s": 6.6}, {"celsius": 80, "barrier_by_ωB97M-V_kJ_per_mol": 42.7, "log10_of_the_rate_per_second_with_1_mol_per_L_of_etchant": {"ωB97M-V": 6.5, "PBE0-D3(BJ)": 6.2, "r²SCAN-D4": 6.7, "LC-ωPBE-D3(BJ)": 5.8, "CCSD(T)": 5.8, "ωB97M-V in C-PCM": 7.5}}], "net_reaction": {"about": "That bond's reaction with the neutral reagent, between separate molecules in the continuum with no explicit water, each at 1 mol/L but for water, which is pure. Against eight measured equilibria, ωB97M-V's net reactions are 28 kJ/mol (109%) too favourable for the four in which HF replaces a borate's OH, and 6 (47%) off on average for the rest.", "smiles": "O + [SiH3][SiH3] >> O[SiH3] + [SiH4]", "free_energy_at_25_C_kJ_per_mol": {"ωB97M-V": -83.8, "PBE0-D3(BJ)": -62.8, "r²SCAN-D4": -75.6, "LC-ωPBE-D3(BJ)": -70.0, "CCSD(T)": -78.4, "ωB97M-V in C-PCM": -87.9}, "energy_without_thermal_terms_by_ωB97M-V_kJ_per_mol": -70.2}, "starts_in_the_search": 10823, "series": ["Si–SiH₃, with H or SiH₃ on the centre, in which what changes is the number of SiH₃ groups on the centre", "Si–SiH₃, with H or OH on the centre, in which what changes is the number of OH groups on the centre", "Si–SiH₃, with H or F on the centre, in which what changes is the number of F groups on the centre", "MH₃–M′H₃, in which what changes is the elements M and M′", "Si–SiH₃, with H or NH₂ on the centre, in which what changes is the number of NH₂ groups on the centre", "SiH₃–SiH₃ with each etchant"], "structures_ang": {"the separate cluster": ["Si 0.959 0.636 -0.232", "Si -0.959 -0.636 0.233", "H 0.786 1.385 -1.506", "H 1.211 1.614 0.860", "H 2.148 -0.247 -0.360", "H -1.225 -1.594 -0.873", "H -0.777 -1.407 1.492", "H -2.143 0.249 0.387"], "the reactants' complex": ["Si 0.255 1.421 -1.186", "Si 0.966 1.003 1.012", "O -0.193 -2.435 -0.821", "O -2.045 -1.437 0.597", "H -1.112 0.894 -1.423", "H 1.187 0.795 -2.160", "H 0.240 2.888 -1.433", "H 1.240 -0.441 1.224", "H -0.067 1.443 1.987", "H 2.217 1.761 1.285", "H 0.656 -2.077 -0.524", "H -1.262 -1.850 0.035", "H -2.082 -1.966 1.406"], "saddle 1": ["Si 0.726 0.116 1.474", "Si 0.909 -1.143 -0.480", "O -1.609 0.231 0.346", "O -1.375 1.846 -1.598", "H -0.114 -0.496 2.532", "H 2.102 0.110 2.101", "H 0.461 1.562 1.281", "H 0.756 -0.300 -1.696", "H 2.245 -1.805 -0.601", "H -0.100 -2.234 -0.536", "H -1.966 -0.624 0.068", "H -0.570 1.587 -2.069", "H -1.465 1.152 -0.821"], "intermediate 1": ["Si 0.397 0.178 1.291", "Si 1.048 -1.086 -0.589", "O -1.367 0.440 0.751", "O -1.570 1.686 -1.603", "H -0.062 -0.560 2.519", "H 1.918 0.023 1.751", "H 0.531 1.673 1.277", "H 2.119 -0.365 -1.344", "H 1.672 -2.376 -0.159", "H 0.016 -1.454 -1.610", "H -1.872 -0.387 0.723", "H -1.331 1.031 -2.275", "H -1.498 1.196 -0.733"], "saddle 2": ["Si -1.022 -0.052 -0.309", "Si 1.088 -0.741 -1.881", "O 0.051 0.865 0.662", "O -0.211 1.317 3.353", "H -1.196 -1.535 -0.184", "H -2.174 0.369 0.610", "H -1.603 0.441 -1.598", "H 2.241 -1.628 -1.443", "H 1.826 0.228 -2.790", "H 0.430 -1.638 -2.913", "H -0.127 1.130 2.386", "H 0.967 0.801 0.342", "H -0.269 0.443 3.765"], "intermediate 2": ["Si -1.014 -1.093 1.315", "Si 2.327 0.933 -0.123", "O -2.381 0.592 -1.947", "O -0.582 -0.485 -0.162", "H -1.036 -0.036 2.360", "H -2.375 -1.661 1.166", "H -0.081 -2.162 1.758", "H 2.694 1.688 1.152", "H 3.604 0.104 -0.230", "H 2.722 2.026 -1.113", "H -2.493 -0.068 -2.647", "H -1.730 0.189 -1.326", "H 0.347 -0.028 -0.202"], "saddle 3": ["Si 0.433 -0.171 1.980", "Si 0.960 -0.545 -2.061", "O 0.025 0.637 0.618", "O -2.457 1.613 0.195", "H 1.365 0.613 2.838", "H -0.768 -0.485 2.805", "H 1.106 -1.459 1.648", "H 1.266 0.415 -3.194", "H 2.230 -1.372 -2.064", "H 0.018 -1.500 -2.768", "H 0.395 0.179 -0.419", "H -3.022 0.838 0.063", "H -1.552 1.238 0.358"], "the products' complex": ["Si -2.062 -0.020 -0.179", "Si 1.682 -0.754 1.190", "O 0.683 1.645 -1.963", "O -1.116 1.269 -0.127", "H -3.372 0.215 -0.880", "H -1.451 -1.191 -0.895", "H -2.443 -0.548 1.175", "H 0.406 -1.364 1.631", "H 1.775 0.639 1.689", "H 1.759 -0.764 -0.291", "H 1.338 0.943 -1.846", "H -0.014 1.472 -1.243", "H 2.815 -1.543 1.739"]}, "run_times": ["search by a learned potential (OrbMol-v2) plus a model of solvation (13 atoms): 699 s on 16 vCPUs (AMD EPYC).", "convergence of saddles, with the descents to their ends, by B3LYP-D4 in C-PCM water, in PySCF, 3 runs (13 atoms): 204 to 387 s each on 4 vCPUs (AMD EPYC, Intel Xeon).", "relaxation of the lowest candidates by B3LYP-D4 in C-PCM water, in PySCF, 10 runs (3 to 13 atoms): 15 to 210 s each on 4 vCPUs (AMD EPYC, Intel Xeon).", "vibrations by B3LYP-D4 in C-PCM water, in PySCF, 12 runs (3 to 13 atoms): 7 to 259 s each on 4 vCPUs (AMD EPYC, Intel Xeon).", "search by a learned potential (OrbMol-v2) plus a model of solvation, 5 runs (3 to 8 atoms): 10 to 234 s each on 4 vCPUs (AMD EPYC).", "def2-TZVPD single points in PySCF, in four functionals in SMD water, and in ωB97M-V also in C-PCM and a vacuum, 12 runs (3 to 13 atoms): 18 to 132 s each on 4 vCPUs (AMD EPYC, Intel Xeon)."]}